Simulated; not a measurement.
{"formula": "LaGaGe2", "space_group": "P4/mmm", "property": "electric field gradients and quadrupole couplings", "method": {"name": "r²SCAN", "program": "dft", "known_error": "In our tests on 74 crystals, 83 quadrupole couplings of various elements lay typically 10% from the measured ones, and within 25% four times in five, though small ones can be far off."}, "notes": ["The gradients are for atoms at rest. Vzz is the tensor's principal value of largest size. A coupling is the size of eQVzz/h, for the isotope's tabulated quadrupole moment Q (Stone, IAEA, INDC(NDS)-0833, 2021)."], "caution": "Some of these results are doubtful; see the notes after them.", "values": {"sites": {"La": {"Vzz_1e21_V_per_m2": -0.55, "asymmetry": 0.0, "isotope": "139La", "quadrupole_coupling_size_MHz": 2.74, "highest_NQR_line_MHz": 0.588}, "Ga": {"Vzz_1e21_V_per_m2": 5.32, "asymmetry": 0.0, "Vzz_axis": "along c", "isotope": "69Ga", "quadrupole_coupling_size_MHz": 22.0, "highest_NQR_line_MHz": 11.0}, "Ge": {"Vzz_1e21_V_per_m2": 12.4, "asymmetry": 0.55, "isotope": "73Ge", "quadrupole_coupling_size_MHz": 58.7, "highest_NQR_line_MHz": 9.55}}}, "structure": {"cell": {"a": 4.454, "c": 4.42}, "sites": [["La", "1a", 0, 0, 0], ["Ga", "1c", 0.5, 0.5, 0], ["Ge", "2e", 0, 0.5, 0.5]], "relaxed_in": "r²SCAN", "starting_structure": "a calculated one from the Alexandria database"}, "ground_state": {"method": "r²SCAN", "program": "dft", "energy_above_hull_meV_per_atom": 205, "magnetic_order": "none"}, "notes_on_the_results": {"notes": ["By Löwdin's projections, Ga's p orbital along the axis of Vzz holds 0.52 electrons, and the two across it 0.63 each on average. These counts move charge from anions to cations, so they compare only between sites with like neighbours, and to about 0.03 electron. In our tests an imbalance of under 0.2 electron followed the gradient poorly.", "At La and Ge, a coarser mesh of k-points may change the gradient by up to a quarter, or by 0.04 × 10²¹ V/m² where it is small."]}, "run_times": {"this_property": ["r²SCAN single point with electric field gradients (4 atoms, 11,552 k-points): 20 s on 16 vCPUs (Intel Xeon).", "r²SCAN single point with electric field gradients (4 atoms, 4,212 k-points): 38 s on 4 vCPUs (Intel Xeon).", "r²SCAN single point (4 atoms, 2,420 k-points): 33 s on 4 vCPUs (Intel Xeon).", "Together these used 10 vCPU-minutes."]}}